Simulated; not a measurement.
{"formula": "KPaSe2S", "space_group": "P4/mmm", "property": "electric field gradients and quadrupole couplings", "method": {"name": "r²SCAN+rVV10", "program": "dft", "known_error": "In our tests on 74 crystals, 83 quadrupole couplings of various elements lay typically 10% from the measured ones, and within 25% four times in five, though small ones can be far off."}, "notes": ["The gradients are for atoms at rest. Vzz is the tensor's principal value of largest size. A coupling is the size of eQVzz/h, for the isotope's tabulated quadrupole moment Q (Stone, IAEA, INDC(NDS)-0833, 2021). The gradients are calculated with harder PAW data than usual, which can change the gradients at elements other than Pa by about a tenth.", "Spin–orbit coupling is left out, which can move the gradients at and beside Pa. In our tests it moved some heavy elements' by next to nothing, and Bi's in Bi₂Se₃ by over half.", "The remaining notes are on the crystal's structure and ground state.", "Few compounds of Pa have been made, so a missing competing phase is likelier than usual.", "With spin–orbit coupling a gap in r²SCAN+rVV10 is usually too narrow, so it needn't be nearer the real one than the gap without."], "caution": "The crystal's structure or ground state is in some doubt; see the notes after the results.", "structure": {"cell": {"a": 5.477, "c": 5.19}, "sites": [["K", "1a", 0, 0, 0], ["Pa", "1d", 0.5, 0.5, 0.5], ["Se", "2e", 0, 0.5, 0.5], ["S", "1c", 0.5, 0.5, 0]], "relaxed_in": "r²SCAN+rVV10", "starting_structure": "a calculated one from the Alexandria database"}, "values": {"sites": {"K": {"Vzz_1e21_V_per_m2": -0.144, "asymmetry": 0.0, "isotope": "39K", "quadrupole_coupling_size_MHz": 0.21, "highest_NQR_line_MHz": 0.105}, "Pa": {"Vzz_1e21_V_per_m2": -12.3, "asymmetry": 0.0, "Vzz_axis": "along c (towards a neighbouring S)"}, "Se": {"Vzz_1e21_V_per_m2": -2.6, "asymmetry": 0.4}, "S": {"Vzz_1e21_V_per_m2": -1.61, "asymmetry": 0.0, "isotope": "33S", "quadrupole_coupling_size_MHz": 2.7, "highest_NQR_line_MHz": 1.35}}}, "ground_state": {"method": "r²SCAN+rVV10", "program": "dft", "energy_above_hull_meV_per_atom": 39, "magnetic_order": "none"}, "notes_on_the_results": {"notes": ["The remaining notes are on the crystal's structure and ground state.", "At its size, the gap in r²SCAN+rVV10 is typically 20 to 40% too narrow, by our tests, and can be under half the real one."]}, "run_times": {"this_property": ["r²SCAN+rVV10 single point with electric field gradients (5 atoms, 250 k-points, 800 eV cutoff): 71 s on 4 vCPUs (Intel Xeon)."]}}